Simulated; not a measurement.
{"formula": "Cs2PdI2Cl4", "space_group": "I4/mmm", "property": "infrared spectrum", "method": {"name": "r²SCAN+rVV10, from the harmonic vibrations at Γ and the Born charges, with the response to a field in r²SCAN", "program": "dft", "known_error": "In our tests of r²SCAN on 200 measured infrared and Raman lines of 41 crystals, half of the frequencies were within 1.6% and nine in ten within 7%, soft ones worst, but no intensity was compared with a measurement."}, "notes": ["By symmetry, the optical modes are 2A1g + 2B1g + B2g + 3Eg, seen in Raman spectra alone; 3A2u + 4Eu, seen in infrared spectra alone; and A2g + B1u, seen in neither.", "Only a few kinds of bond are examined in naming a mode's motion, so it may also stretch others.", "The lines are at their harmonic, transverse frequencies. Stability away from Γ wasn't calculated. Intensities are areas, averaged over directions and for a mole of the formula as it's written. A relative one has the largest as 100, and is null where symmetry forbids the line. Brackets give the direction of the field that is absorbed. Only the main shares of the kinetic energy are given.", "The values leave out spin–orbit coupling.", "The remaining notes are on the crystal's structure and ground state.", "With spin–orbit coupling a gap in r²SCAN+rVV10 is usually too narrow, so it needn't be nearer the real one than the gap without."], "caution": "The crystal's structure or ground state is in some doubt; see the notes after the results.", "structure": {"cell": {"a": 8.082, "c": 8.817}, "sites": [["Cs", "4d", 0, 0.5, 0.25], ["Pd", "2a", 0, 0, 0], ["I", "4e", 0, 0, 0.3391], ["Cl", "8h", 0.2026, 0.2026, 0]], "relaxed_in": "r²SCAN+rVV10", "starting_structure": "a measured one from the Crystallography Open Database"}, "values": {"infrared_active_lines": 7, "strongest_line_cm-1": 70, "its_intensity_km_per_mol": 591, "total_intensity_km_per_mol": 1044, "highest_polar_longitudinal_frequency_cm-1": 346, "lines": [{"frequency_cm-1": 39, "symmetry": "Eg", "relative_intensity": null, "raman_active": true, "kinetic_energy": "Cs 87%"}, {"frequency_cm-1": 45, "symmetry": "A2u (∥ c)", "relative_intensity": 8, "raman_active": false, "kinetic_energy": "I 52%, Cs 48%"}, {"frequency_cm-1": 55, "symmetry": "Eu (⊥ c)", "relative_intensity": 11, "raman_active": false, "kinetic_energy": "Cs 57%, I 40%"}, {"frequency_cm-1": 57, "symmetry": "B1g", "relative_intensity": null, "raman_active": true, "kinetic_energy": "Cs 99%"}, {"frequency_cm-1": 64, "symmetry": "Eg", "relative_intensity": null, "raman_active": true, "kinetic_energy": "I 87%"}, {"frequency_cm-1": 70, "symmetry": "A2u (∥ c)", "relative_intensity": 100, "raman_active": false, "kinetic_energy": "Pd 48%, Cl 21%, Cs 16%", "motion": "shifts PdCl₄ groups"}, {"frequency_cm-1": 74, "symmetry": "Eu (⊥ c)", "relative_intensity": 5, "raman_active": false, "kinetic_energy": "Cl 34%, Pd 32%, I 26%", "motion": "shifts PdCl₄ groups"}, {"frequency_cm-1": 76, "symmetry": "A2g", "relative_intensity": null, "raman_active": false, "kinetic_energy": "Cl 100%", "motion": "turns PdCl₄ groups"}, {"frequency_cm-1": 93, "symmetry": "Eg", "relative_intensity": null, "raman_active": true, "kinetic_energy": "Cl 82%", "motion": "turns PdCl₄ groups"}, {"frequency_cm-1": 115, "symmetry": "B1u", "relative_intensity": null, "raman_active": false, "kinetic_energy": "Cl 100%", "motion": "bends PdCl₄ groups"}, {"frequency_cm-1": 146, "symmetry": "A1g", "relative_intensity": null, "raman_active": true, "kinetic_energy": "I 100%", "motion": "stretches I–I"}, {"frequency_cm-1": 155, "symmetry": "A2u (∥ c)", "relative_intensity": 0, "raman_active": false, "kinetic_energy": "Cl 60%, Pd 38%", "motion": "bends PdCl₄ groups"}, {"frequency_cm-1": 172, "symmetry": "B1g", "relative_intensity": null, "raman_active": true, "kinetic_energy": "Cl 99%", "motion": "bends PdCl₄ groups"}, {"frequency_cm-1": 177, "symmetry": "Eu (⊥ c)", "relative_intensity": 0, "raman_active": false, "kinetic_energy": "Cl 86%", "motion": "bends PdCl₄ groups"}, {"frequency_cm-1": 285, "symmetry": "B2g", "relative_intensity": null, "raman_active": true, "kinetic_energy": "Cl 100%", "motion": "stretches Pd–Cl antisymmetrically"}, {"frequency_cm-1": 309, "symmetry": "A1g", "relative_intensity": null, "raman_active": true, "kinetic_energy": "Cl 100%", "motion": "stretches Pd–Cl symmetrically"}, {"frequency_cm-1": 335, "symmetry": "Eu (⊥ c)", "relative_intensity": 51, "raman_active": false, "kinetic_energy": "Cl 60%, Pd 40%", "motion": "stretches Pd–Cl antisymmetrically"}]}, "ground_state": {"method": "r²SCAN+rVV10", "program": "dft", "energy_above_hull_meV_per_atom": 0, "magnetic_order": "none"}, "notes_on_the_results": {"notes": ["The Born charges, as means over directions and each element's atoms, are 1.39 for Cs, −0.73 for Pd, 0.96 for I and −0.99 for Cl. A line's dipole needn't follow from the mean Born charges, since their principal values run from −5.85 to 1.83 for Pd, from −0.36 to 3.59 for I and from −1.51 to −0.49 for Cl.", "The remaining notes are on the crystal's structure and ground state.", "In our tests on compounds of Rh, Ir, Pd, Pt or Au with oxygen or a halogen, so narrow a gap in r²SCAN+rVV10 was typically 45 to 65% narrower than HSE06's, which may itself be too wide."]}, "run_times": {"this_property": ["r²SCAN+rVV10 finite-difference Γ-point phonons with their ground state (9 atoms, 5×5×5 k-mesh): 37 s on 16 vCPUs (AMD EPYC).", "r²SCAN DFPT permittivity and Born charges with their ground state (9 atoms, 5×5×5 k-mesh, 11×11×11 k-mesh for the density and further k-points of its own for the field's response): 5.2 min on 16 vCPUs (Intel Xeon).", "Together these used 93 vCPU-minutes."]}}